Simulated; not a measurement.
{"formula": "Mg6NiCu", "space_group": "Amm2", "property": "orbital make-up of the electronic states", "method": {"name": "r²SCAN, with Löwdin's projections of the states", "program": "our DFT code", "known_error": "In our tests on 61 crystals, our DFT code and VASP agreed within 0.05 eV on a centre and 1 point on a share nine times in ten, but another choice of orbitals often changes a share by 10 to 60% of itself, and typically moves a centre by 0.1 eV, or by 0.3 for an early metal's d and 0.7 for a metal's p."}, "notes": ["Our DFT code projects the states on free atoms' orbitals, made orthogonal by Löwdin's method, and our own script averages over energy, so counts and shares are approximate.", "A shell's centre is the mean energy of the middle 80% of its filled states, over all its element's atoms, and its marks are the means around their 10% and 90% points. Its count includes its share of the bonds, so a formally empty shell has one too.", "Energies are from the Fermi level, and states are counted down to −12 eV. A shell may have gaps between its marks, so its centre is a mean and needn't be a level. Weight in a distant band can pull a mark far out, and the centre too.", "Densities of states are of both spins, and are converged to about 5%, except beside narrow peaks and in dips. Those at the Fermi level are averaged over about 0.1 eV, so beside a steep edge they take in its tail."], "caution": "Some of these results are doubtful; see the notes after them.", "structure": {"cell": {"a": 4.447, "b": 6.96, "c": 9.343}, "sites": [["Mg", "2a", 0, 0, 0], ["Mg", "2b", 0.5, 0, 0.2527], ["Mg", "4d", 0, 0.2163, 0.7395], ["Mg", "4e", 0.5, 0.2107, 0.5108], ["Ni", "2a", 0, 0, 0.4566], ["Cu", "2b", 0.5, 0, 0.7917]], "relaxed_in": "r²SCAN", "starting_structure": "a calculated one from the Alexandria database"}, "values": {"filled_shells": {"Ni 3d": {"electrons_per_atom": 9.1, "centre_eV": -1.33, "lower_mark_eV": -2.0, "upper_mark_eV": -0.7}, "Cu 3d": {"electrons_per_atom": 9.9, "centre_eV": -3.09, "lower_mark_eV": -3.5, "upper_mark_eV": -2.6}}, "states_at_the_fermi_level_per_eV_per_atom": 0.37, "mean_states_per_eV_per_atom_in_ranges_from_the_fermi_level": {"−1.5 to 0 eV": 0.86, "−0.3 to 0 eV": 0.4, "0 to 0.3 eV": 0.33, "0 to 1.5 eV": 0.33}, "shares_at_the_fermi_level_percent": {"Ni 3d": 18, "Cu 3d": 2, "the rest": 81}, "states_at_the_fermi_level_per_eV_per_atom_of_its_element": {"Ni 3d": 0.52, "Cu 3d": 0.047}}, "ground_state": {"method": "r²SCAN", "program": "our DFT code", "energy_above_hull_meV_per_atom": 97, "magnetic_order": "none"}, "notes_on_the_results": {"notes": ["Within 1.5 eV of the Fermi level the density of states, per eV and atom and averaged over about 0.1 eV, is highest (2.03) at −1.35 eV. It stays above half of that from −1.58 to −1.12 eV, which reaches beyond those 1.5 eV. Within 1.5 eV of the Fermi level it is lowest (0.27) at +0.40 eV.", "The rest of the states lies in shells that aren't named, such as most elements' outer s, or in no orbital, as between the atoms. At the Fermi level it is so large that the named shells are a poor description. Most metals' empty p shells aren't projected on, so their neighbours' counts and shares take in part of that weight."]}, "run_times": {"this_property": ["Our DFT code, r²SCAN single point with density of states (8 atoms, 392 k-points, 2,160-point k-mesh for the density of states): 35 s on 16 vCPUs (Intel Xeon)."]}}